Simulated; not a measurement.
{"formula": "Fe3GaC", "space_group": "R-3m", "property": "magnetic moments under pressure", "method": {"name": "r²SCAN, from cells of slightly less and more volume with the shape and atoms relaxed, at 0 K", "program": "dft", "known_error": "In our tests of r²SCAN on three strongly magnetic metals, the net moment's fall with pressure was within 12% of the measured one in two of them, but three times too small in YFe₂, and in 29 crystals whose d ln m/d ln V was 1 or more, another meta-GGA found no magnetic order in half, and typically differed by a factor of two in the rest."}, "notes": ["The remaining notes are on the crystal's structure and ground state.", "r²SCAN puts the magnetic metals Cr, Fe and Co too low in energy beside many of their compounds, so one that has been made can seem unstable, most of all where that element is among its competing phases.", "r²SCAN can give a metal moments that are too large, or that the real one lacks, and can choose the wrong order."], "structure": {"cell": {"a": 5.304, "c": 6.943}, "sites": [["Fe", "9d", 0.5, 0, 0.5], ["Ga", "3b", 0, 0, 0.5], ["C", "3a", 0, 0, 0]], "relaxed_in": "r²SCAN", "starting_structure": "a calculated one, made by putting other elements into a structure from the Materials Project or the Crystallography Open Database and relaxing it with the learned potential PET-OMat"}, "values": {"log_moment_slope_with_log_volume": 1.16, "hydrostatic_bulk_modulus_GPa": 155}, "ground_state": {"method": "r²SCAN", "program": "dft", "energy_above_hull_meV_per_atom": 134, "magnetic_order": "antiferromagnetic"}, "notes_on_the_results": {"notes": ["With 2% less and more volume (steps of 0.02 in ln V), and the shape and atoms relaxed, in the same magnetic order, the pressure changes by +3.23 and −2.98 GPa, which is a bulk modulus of 155 GPa. Each 1% of volume changes a by 0.26% and c by 0.49%.", "The integral of the spin density's size, which is 1.60 μB per atom, changes by −2.38% when squeezed and by +2.26% when stretched, so d ln m/d ln V is 1.16.", "The remaining notes are on the crystal's structure and ground state.", "The crystal's relaxation began in space group Pm-3m with 5 atoms in the primitive cell, and didn't keep that symmetry."]}, "run_times": {"this_property": ["r²SCAN relaxation in a fixed cell, 5 runs (10 atoms, 800 k-points, spin-polarised, 1 step): 5 to 17 s each on 16 vCPUs, summing to 51 s."]}}